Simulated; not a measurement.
{"formula": "BaMo2O5(SeO3)2", "space_group": "Cmc2_1", "property": "orbital make-up of the electronic states", "method": {"name": "r²SCAN, with Löwdin's projections of the states", "program": "our DFT code", "known_error": "In our tests on 61 crystals, our DFT code and VASP agreed within 0.05 eV on a centre and 1 point on a share nine times in ten, but another choice of orbitals often changes a share by 10 to 60% of itself, and typically moves a centre by 0.1 eV, or by 0.3 for an early metal's d and 0.7 for a metal's p."}, "notes": ["Our DFT code projects the states on free atoms' orbitals, made orthogonal by Löwdin's method, and our own script averages over energy, so counts and shares are approximate.", "A shell's centre is the mean energy of the middle 80% of its filled states, over all its element's atoms, and its marks are the means around their 10% and 90% points. Its count includes its share of the bonds, so a formally empty shell has one too.", "What a shell has below the lowest energy that is counted, as in the 2s bands of N, O and F, is left out, so its count can be short.", "Energies are from the valence-band top, and states are counted down to −12 eV, or −17 for Ba 5p. A shell may have gaps between its marks, so its centre is a mean and needn't be a level. Weight in a distant band can pull a mark far out, and the centre too.", "The shares of the highest filled and the lowest empty state are means over any states that are degenerate with them. Those within 0.3 eV can differ, since a flatter band nearby can outweigh that state.", "The rest of the states lies in shells that aren't named, such as most elements' outer s, or in no orbital, as between the atoms. Most metals' empty p shells aren't projected on, so their neighbours' counts and shares take in part of that weight.", "The empty d shell of Ba is projected on for the shares, and not for the counts.", "The d shell of Ba is wide enough to take in part of the neighbours' states, so its weight in the filled states can be too high.", "These states are calculated without spin–orbit coupling, which would split Ba 5p and Se 4p.", "The remaining notes are on the crystal's structure and ground state.", "The gap in r²SCAN is typically 20 to 30% too narrow, by our tests."], "structure": {"cell": {"a": 15.847, "b": 7.99, "c": 7.847}, "sites": [["Ba", "4a", 0, 0.2281, 0], ["Mo", "8b", 0.1082, 0.2661, 0.4886], ["Se", "8b", 0.2087, 0.0849, 0.1384], ["O", "4a", 0, 0.184, 0.4106], ["O", "8b", 0.0897, 0.2422, 0.7026], ["O", "8b", 0.0915, 0.4757, 0.4582], ["O", "8b", 0.1409, 0.2263, 0.2258], ["O", "8b", 0.1424, 0.0066, 0.9886], ["O", "8b", 0.2354, 0.2784, 0.5095]], "relaxed_in": "r²SCAN", "starting_structure": "a calculated one from the Materials Project"}, "values": {"filled_shells": {"Ba 5p": {"electrons_per_atom": 5.9, "centre_eV": -10.04, "lower_mark_eV": -10.5, "upper_mark_eV": -9.2}, "Mo 4d": {"electrons_per_atom": 3.4, "centre_eV": -3.96, "lower_mark_eV": -5.6, "upper_mark_eV": -2.4}, "Se 4p": {"electrons_per_atom": 2.1, "centre_eV": -4.47, "lower_mark_eV": -5.9, "upper_mark_eV": -0.7}, "O 2p": {"electrons_per_atom": 4.8, "centre_eV": -2.3, "lower_mark_eV": -5.4, "upper_mark_eV": -0.4}}, "shares_within_0.3_eV_of_the_valence_band_top_percent": {"O 2p": 88, "Se 4p": 5, "Ba 5d": 1, "the rest": 5}, "shares_within_0.3_eV_of_the_conduction_band_bottom_percent": {"Mo 4d": 61, "O 2p": 28, "Se 4p": 3, "Ba 5d": 2, "the rest": 6}, "shares_of_the_highest_filled_state_percent": {"O 2p": 91, "Se 4p": 4, "the rest": 5}, "shares_of_the_lowest_empty_state_percent": {"Mo 4d": 60, "O 2p": 25, "Se 4p": 5, "Ba 5d": 4, "the rest": 8}}, "ground_state": {"method": "r²SCAN", "program": "our DFT code", "energy_above_hull_meV_per_atom": 0, "magnetic_order": "none"}, "notes_on_the_results": {"notes": ["The highest energy at which Ba 5p holds most of the states is −9.77 eV, and the next band begins 3.85 eV above that."]}, "run_times": {"this_property": ["Our DFT code, r²SCAN single point with density of states, 2 runs (32 atoms, 4×4×4 k-mesh, 448-point k-mesh for the density of states): 1.9 to 2.1 min each on 16 vCPUs (AMD EPYC).", "Of these, the runs added for the analysis of the shells (methods run: r²SCAN) used 30 vCPU-minutes.", "Of these, the runs added for the analysis of the band edges (methods run: r²SCAN) used 33 vCPU-minutes.", "A calculation may also rest on runs that weren't added for it."]}}